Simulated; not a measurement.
{"formula": "WO(P2O7)", "space_group": "C2/m", "property": "point defect", "of": {"defect": "Mo on W's site"}, "method": {"name": "r²SCAN+rVV10 supercell at one k-point, searched from several starting structures in PBEsol, relaxed in VASP, given its energies by single points in our DFT code, corrected for its size, and set against HSE06's band edges", "program": "VASP 6.6.1 for the supercells' structures, with our DFT code for their energies, our DFT code for the band edges and the permittivity, and pydefect 0.10.1 for the correction", "known_error": "Twenty-nine levels of Ti to Cu, nearly all in tetrahedral semiconductors, were 0.2 eV from measured ones on average, but both in gaps of over 3.5 eV were 0.8 too high; formation energies were 0.5 eV off for Schottky and Frenkel pairs, nearly all in halides, and a like calculation of neutral oxygen vacancies was 0.8 eV off; those tests had no 4d or 5d guest. All those tests but the oxygen vacancies' had VASP's energies for the supercells, and not our DFT code's. The cells weren't relaxed again in our DFT code, which would usually change the energies only slightly."}, "notes": ["Charges from +4 to −2 were calculated, in a supercell of 88 atoms whose images lie 9.5 Å apart. There, at one mean-value k-point, away from Γ, VASP relaxed 24 defect structures with PBEsol, and then, with r²SCAN+rVV10, the best at each charge that the defect held. A relaxation stops, often at its first step in the second functional, once it is predicted to gain under 4 meV more in the first or 8 meV in the second, and that gain is counted. One that runs out of steps may have up to 50 meV left. The size correction (after Kumagai and Oba) uses a static permittivity of 4.6 to 14.0 by axis.", "Where Mo has a partly filled d or f shell, its levels are less sure, since r²SCAN misplaces such a shell.", "The remaining notes are on the crystal's structure and ground state.", "The gap in r²SCAN+rVV10 is typically 20 to 30% too narrow, by our tests."], "caution": "Some of these results are doubtful; see the notes after them.", "values": {"host_band_gap_eV": 3.59, "stable_charges": [0, -1], "further_charges_may_be_stable": true, "transition_levels": [{"charges": "0/-1", "above_valence_band_eV": 3.06, "below_conduction_band_eV": 0.54}], "formation_energy_with_fermi_level_at_valence_band_top_eV": {"0": 0.05, "-1": 3.11}, "formation_energy_with_fermi_level_in_mid_gap_eV": 0.05, "growth_for_these_energies": {"favours_the_defect": "most", "chemical_potentials_from_elements_at_0_K_eV": {"Mo": -4.34, "W": -5.21}, "in_equilibrium_with": ["solid MoP₂O₈ from the Materials Project"]}, "unpaired_electrons": {"0": 0, "-1": 1}}, "structure": {"cell": {"a": 15.392, "b": 5.148, "c": 6.901, "beta": 102.55}, "sites": [["W", "4i", 0.0996, 0, 0.2943], ["P", "4i", 0.3365, 0, 0.9531], ["P", "4i", 0.3406, 0, 0.3866], ["O", "4i", 0.0126, 0, 0.7554], ["O", "4i", 0.2424, 0, 0.3611], ["O", "4i", 0.24, 0, 0.8814], ["O", "4i", 0.3733, 0, 0.1872], ["O", "8j", 0.112, 0.2648, 0.1089], ["O", "8j", 0.1142, 0.2621, 0.5012]], "relaxed_in": "r²SCAN+rVV10", "starting_structure": "a calculated one from the Materials Project"}, "ground_state": {"method": "r²SCAN+rVV10", "program": "our DFT code", "energy_above_hull_meV_per_atom": 0, "magnetic_order": "none"}, "notes_on_the_results": {"notes": ["Aligned by the mean electrostatic potential, HSE06's valence-band top lies 0.76 eV below r²SCAN+rVV10's, and its conduction-band bottom 0.41 eV above r²SCAN+rVV10's, whose gap is 2.42 eV with the supercell's settings. These values leave out spin–orbit coupling, which hardly changes the ground state's gap. Unless it is said below, a deep level stays put while those edges move, so its depth changes by that edge's shift.", "The formation energies and levels are from single points in our DFT code with r²SCAN+rVV10, at the same k-point, on the structures that VASP relaxed: the perfect cell's and the defect's at charges of +4, +3, +2, +1, 0, −1 and −2, and also as the trapped hole distorts it. The elements' energies are our DFT code's too, as the chemical potentials are. The structures, the spins, the orbitals that decide which states count and the relaxation that follows a capture are VASP's. So are r²SCAN's own gap and band edges above, and the energy by which the perfect crystal traps a carrier, which therefore compares only roughly with the energies here.", "At a charge of 0, it has 5 O at 1.65 to 1.95 Å, where W had 5 O at 1.69 to 1.94 Å. At a charge of −1, with one unpaired electron and 71% of the atoms' spin on one Mo, it has 5 O at 1.66 to 2.00 Å, where W had 5 O at 1.69 to 1.94 Å. At a charge of +1 the defect has the localised hole. It is shared by two O, which close from 3.04 to 2.35 Å and hold 44% and 42% of its orbital.", "At a charge of +2 it or the atoms near it can rearrange, but the best such structure that was found didn't come out stable: it has 6 O at 1.85 to 1.92 Å, where W had 5 O at 1.69 to 1.94 Å, and lies 0.3 Å off the site, and one O atom has moved 1.3 Å off its site, and two O have formed a bond of 1.46 Å.", "The following capture's numbers are only for information, and aren't settled, since the energy of one of its two charges isn't. At a charge of +1 the defect can capture an electron from the conduction-band bottom, which frees 2.52 eV. The atoms then move, by 3.9 amu^½ Å in mass-weighted distance, and give 1.43 eV to phonons, so the emission peaks at 1.10 eV. Of that relaxation, 0.31 eV is the correction for the cell's size, mostly for the ions' polarisation beyond it. The motion and its forces are only those within the cell. By the forces that set off that motion, the phonons' mean energy is 84 meV, and so the Huang–Rhys factor is 17. That makes the band 0.81 eV wide at half its height in the cold, and 0.85 eV at 300 K. The two states' parabolas cross 0.21 eV up, which is the classical barrier to capture without light. Any error in HSE06's gap passes into these energies.", "A state at a charge of +4 isn't counted, since this method can't put a further, loosely held hole on the same footing as the trapped first one.", "A hole traps itself beside it by 1.07 eV, and in the perfect crystal by 1.05 eV, both by VASP, so the defect hardly binds it, and the energy and levels at a charge of +1 aren't counted.", "These numbers aren't settled, and are only for information. A localised carrier's energy is from an orbital of the distorted cell without it, and moves with its band edge from r²SCAN to HSE06. Counted from the valence-band top, the runs put the level (+1/0) at 1.07 eV.", "With the Fermi level at the valence-band top, the formation energy is 7.90 eV at a charge of −2. By these runs that charge is never stable, and in a larger cell the defect may not keep it.", "O₂ is taken as no richer than at 1000 K and 1 bar, and all else is at 0 K. With the Fermi level less than 0.48 eV below the conduction-band bottom its energy is below zero, so it would form until it had pushed the Fermi level back.", "By this method, the last electron at a charge of −1 is bound hardly more deeply, if at all, than one that traps itself in the perfect crystal, which gains 0.41 eV with its self-interaction avoided. So it may belong or pass to the host, and that charge may not be stable. An electron that might trap itself beside it wasn't sought. Only the nearest neighbours are listed, so longer bonds may be left out. In such a compound of W, HSE06's gap may be too wide as well as too narrow, and the levels' depths err with it. The edges' error also passes into the formation energies of charged states, and of those with a shallow or localised carrier.", "At one or more charges, the potentials at the distant atoms, on which the correction for the supercell's size is aligned, disagree among themselves. So that correction is unusually uncertain there, and the values that it's likeliest to spoil aren't given."]}, "run_times": {"this_property": ["Our DFT code, r²SCAN single point (22 atoms, 48 k-points): 15 s on 4 vCPUs (AMD EPYC).", "Our DFT code, r²SCAN single point (22 atoms, 144 k-points): 9 s on 16 vCPUs (AMD EPYC).", "Our DFT code, r²SCAN single point with band energies, 2 runs (22 atoms, 48 k-points): 7 s (bands at 38 k-points) and 10 s (bands at 78 k-points) on 16 vCPUs (AMD EPYC).", "Our DFT code, HSE06 single point with band energies (22 atoms, 48 k-points, bands at 2 k-points): 2.2 min on 16 vCPUs (AMD EPYC).", "Our DFT code, r²SCAN single point with band energies (22 atoms, 100 k-points, bands at 4 k-points): 8 s on 16 vCPUs (AMD EPYC).", "Our DFT code, r²SCAN DFPT Γ-point phonons, permittivity and Born charges with their ground state (22 atoms, 72 k-points, further k-points of its own for the field's response): 71 s on 16 vCPUs (AMD EPYC).", "pydefect, finite-size charge corrections, 34 runs: 2 to 10 s each on 4 vCPUs (AMD EPYC), summing to 2.1 min.", "Our DFT code, r²SCAN+rVV10 single point, 9 runs (88 atoms, 1 k-point): from 18 s to 2.5 min (spin-polarised, charged cell) on 4 vCPUs (Intel Xeon), summing to 9.5 min.", "Our DFT code, r²SCAN+rVV10 single point with band energies, 2 runs (22 atoms, 100 k-points): 24 s (bands at 4 k-points) and 29 s (bands at 14 k-points) on 4 vCPUs (Intel Xeon).", "Its runs, timed or not, include those on the perfect crystal, and any on an element, but not those behind its hull of competing phases."]}}